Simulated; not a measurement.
{"material": "amorphous SiO₂/largely crystalline HfO₂ with an oxide layer of 75% Ce and 25% Sr", "family": "dipole layers between amorphous silica and largely crystalline hafnia", "design": {"dopant": "Sr", "codopant": "Ce", "share": 75}, "added_cations_1e14_per_cm2": {"Ce": 5.44, "Sr": 1.81}, "method": "Learned potentials made this structure. NEP89 quenched the two films, and PET-MAD relaxed them, and then, with every mass set to 25 u, melted the middle of the stack at 5000 K, held it at 3200 K for 4.5 ps, cooled it to 1400 K in 9 ps and then to 100 K, and relaxed it. r²SCAN at 500 eV (PAW, Γ point, dipole correction) then relaxed it for up to 12 steps, towards 0.12 eV/Å. Atoms tagged 0 stayed where the potentials put them, and those tagged 2 moved as one body. The undoped stacks' and crystalline oxides' values were calculated beforehand in the DFT code, with the same PAW files. A threshold shift is the vacuum step of a blank, which is the same stack with a layer of HfO₂, less this stack's.", "check_against_measurements": "This method missed its check: for six elements, differences between mean shifts were 0.32 V off, where 0.25 was allowed and predicting no change gives 0.44. That supports a large change's direction, and not its size. The other quantities are unchecked. No measured shift was compared for Ce. Measured with Sr alone, in other stacks: the most negative of five caps of unknown dose (Kirsch et al., Applied Physics Letters, 2008), whose shifts were 0.25 to 0.6 V in size (Sivasubramani et al., VLSI Symposium 2007).", "limits": "There is no silicon channel, gate metal or fixed charge, and the layer was put at the interface by hand. The potentials have no explicit long-range electrostatics. PET-MAD's energies favour large dipoles more than r²SCAN's do, so it probably exaggerates differences between layers. The slab's free faces can set its gap. The melt's height is fixed by an assumed volume for each oxide, which the added thickness mostly repeats.", "note": "This is one small glass. Its step scatters from glass to glass by 0.6 to 1.2 V, depending on the layer, so only the mean of many is a prediction. A state's shares are as the DFT code divides it among the atoms, and another division would give other shares.", "zero_of_the_shifts": "The blank only adds HfO₂ to HfO₂, which should shift nothing, yet its vacuum step lies 0.26 ± 0.05 V from that of the stack with no layer, for an unknown cause. So the zero of these shifts is unsure by about that much, and those from the blank were mostly more negative than the measured ones.", "threshold_shift_of_all_cells_V": {"mean": -0.599, "standard_error": 0.063, "cells": 122, "mean_from_the_stack_with_no_layer": -0.347}, "r2SCAN": {"vacuum_step_hafnia_less_silica_eV": -0.52, "slab_gap_eV": 1.034, "highest_filled_state_shares": {"Si": 0.04, "O": 0.94, "Hf": 0.0, "Ce": 0.0, "Sr": 0.01}, "lowest_empty_state_shares": {"Si": 0.0, "O": 0.04, "Hf": 0.0, "Ce": 0.96, "Sr": 0.0}, "threshold_shift_V": -1.085, "largest_force_left_eV_per_angstrom": 0.112, "dopants": {"Ce": {"effective_coordination_number": 5.01, "oxygen_bond_angstrom": 2.241, "share_of_its_oxygens_on_Si": 0.19, "share_of_its_oxygens_on_Hf": 0.74}, "Sr": {"effective_coordination_number": 5.48, "oxygen_bond_angstrom": 2.548, "share_of_its_oxygens_on_Si": 0.67, "share_of_its_oxygens_on_Hf": 0.58}}, "Si_O_Si_bridges": 41, "oxygens_on_one_Si": 14, "O_O_bonds": 0}, "structure_from_the_learned_potentials": {"cell_angstrom": [10.5, 10.5, 30.0], "elements": "Si Si O O Si O O Si O Si Si Si O O O O Si Si O O O O Si O O O O O Si O Si O O O O O Si O Si O Si O O O O O O O O O Si O Si Si Si Si O Si O O O O O Si Si O O O O O O Si O Hf O Hf O O O O O O O O O Hf O Hf Hf O O O O O O Hf Hf O Hf Hf O O O O O O Hf Hf O Hf Hf Hf O O Hf O Hf O O Hf O Hf O O Hf Hf O Hf O O O O O O Hf O O O O Hf O Hf O O Ce O O Ce O Ce O O Ce O O O Sr O O O Sr Ce Ce O O O", "tags": "0110000100011010001011010101101001010110101110000001011100011110110101012221211111212112122112121111211222211121222122222222121122211122112211111111111111111111111111", "positions_angstrom": [[4.136, 7.156, 6.678], [9.801, 0.005, 10.591], [7.237, 2.613, 11.101], [8.192, 3.64, 8.996], [0.783, 10.255, 6.33], [3.46, 0.611, 9.362], [5.888, 6.121, 8.896], [2.734, 6.596, 11.166], [10.328, 5.417, 8.274], [1.398, 2.364, 6.823], [1.23, 7.497, 6.249], [7.206, 6.208, 15.447], [8.79, 9.314, 11.057], [1.045, 3.868, 6.399], [2.05, 3.749, 9.665], [9.166, 0.664, 9.195], [3.33, 0.616, 7.754], [4.938, 7.411, 9.293], [3.725, 3.382, 15.908], [4.761, 0.127, 7.215], [5.765, 3.17, 13.387], [1.513, 5.229, 15.574], [5.347, 4.935, 7.874], [4.935, 8.718, 13.454], [4.253, 4.158, 8.783], [9.781, 10.201, 15.982], [7.31, 9.97, 7.431], [1.446, 6.626, 10.191], [8.586, 7.72, 11.066], [4.71, 5.647, 6.558], [8.506, 3.5, 10.565], [0.608, 2.029, 8.204], [0.932, 1.259, 5.694], [1.678, 1.658, 10.821], [3.703, 7.352, 8.236], [3.45, 5.119, 11.262], [5.804, 9.42, 7.499], [4.529, 2.843, 11.015], [0.56, 4.116, 14.896], [8.168, 1.87, 7.049], [0.902, 2.623, 9.765], [9.794, 10.191, 6.926], [3.88, 1.124, 14.71], [9.765, 0.996, 11.797], [3.13, 9.916, 11.675], [0.265, 6.257, 5.805], [1.03, 7.616, 7.878], [5.348, 8.243, 6.431], [2.071, 10.156, 7.348], [5.714, 8.797, 9.003], [7.937, 3.423, 7.422], [10.096, 3.197, 10.481], [8.584, 0.428, 7.673], [5.842, 2.444, 11.917], [3.575, 3.878, 10.201], [8.982, 5.54, 12.928], [6.418, 3.913, 7.246], [10.377, 4.962, 6.712], [2.784, 7.264, 5.821], [4.12, 7.473, 10.695], [9.359, 7.011, 12.331], [8.458, 4.744, 11.605], [0.846, 9.904, 10.212], [0.256, 6.779, 9.043], [2.785, 2.109, 15.45], [6.978, 7.591, 11.195], [2.973, 2.084, 7.125], [9.374, 7.263, 9.698], [0.846, 8.879, 5.478], [10.276, 4.771, 13.587], [8.918, 4.305, 6.467], [2.286, 0.184, 10.54], [3.442, 0.417, 24.458], [10.062, 7.415, 22.994], [5.928, 2.165, 22.694], [9.061, 6.606, 18.154], [5.925, 5.664, 22.701], [8.002, 6.654, 19.941], [6.35, 2.656, 16.399], [9.861, 3.803, 20.955], [7.013, 7.842, 15.519], [4.883, 9.268, 19.003], [0.676, 9.163, 22.702], [2.139, 3.812, 20.234], [0.674, 5.666, 22.707], [2.06, 6.718, 16.852], [3.606, 5.532, 18.214], [2.149, 2.166, 24.086], [1.115, 9.918, 16.634], [8.69, 3.914, 24.463], [8.651, 2.17, 22.498], [7.958, 0.667, 17.633], [10.032, 0.575, 20.833], [3.404, 2.172, 22.502], [8.382, 5.767, 16.478], [10.061, 3.915, 22.991], [3.648, 2.364, 20.363], [6.624, 4.495, 18.482], [5.829, 1.621, 14.766], [0.479, 2.308, 20.222], [5.926, 9.164, 22.699], [2.137, 1.058, 20.086], [6.121, 7.262, 18.034], [3.402, 9.163, 22.505], [3.44, 3.914, 24.46], [8.648, 5.664, 22.506], [2.148, 5.664, 24.091], [4.861, 8.365, 17.018], [7.479, 0.512, 14.671], [9.293, 10.39, 19.052], [2.147, 9.163, 24.089], [7.838, 9.65, 16.164], [8.69, 0.417, 24.453], [8.689, 7.415, 24.464], [7.397, 9.163, 24.087], [2.199, 7.3, 20.3], [10.065, 0.415, 22.985], [6.249, 3.914, 24.512], [3.399, 5.664, 22.504], [7.398, 2.166, 24.083], [3.439, 7.414, 24.459], [4.814, 0.415, 22.988], [6.251, 0.417, 24.512], [0.999, 3.913, 24.518], [3.308, 5.601, 20.291], [7.396, 5.663, 24.089], [9.186, 4.542, 18.689], [5.055, 4.167, 17.346], [1.002, 0.416, 24.512], [0.999, 7.417, 24.522], [6.248, 7.415, 24.515], [2.035, 1.229, 16.58], [7.502, 2.37, 19.593], [4.77, 0.69, 20.79], [4.811, 3.914, 22.987], [8.651, 9.161, 22.504], [4.742, 4.097, 20.858], [4.549, 2.471, 18.561], [0.677, 2.167, 22.699], [4.811, 7.413, 22.988], [5.777, 10.094, 16.598], [6.431, 7.977, 19.823], [4.871, 7.146, 20.804], [0.497, 6.634, 18.037], [5.624, 9.317, 11.758], [0.634, 9.673, 18.602], [2.862, 8.634, 17.66], [2.707, 9.252, 19.947], [9.914, 3.302, 15.702], [8.464, 3.091, 17.406], [8.683, 8.597, 17.865], [1.264, 8.128, 15.671], [7.7, 4.34, 20.414], [1.638, 2.891, 14.454], [2.449, 6.986, 12.682], [10.092, 1.816, 18.537], [9.958, 1.215, 14.028], [5.784, 0.894, 12.398], [3.778, 7.293, 15.634], [7.418, 9.788, 19.889], [3.971, 5.172, 14.089], [6.058, 0.763, 18.87], [2.677, 8.872, 13.865], [7.758, 5.715, 13.977], [1.47, 10.325, 14.373], [5.825, 5.388, 15.772]]}, "structure_after_r2SCAN": {"cell_angstrom": [10.5, 10.5, 30.0], "elements": "Si Si O O Si O O Si O Si Si Si O O O O Si Si O O O O Si O O O O O Si O Si O O O O O Si O Si O Si O O O O O O O O O Si O Si Si Si Si O Si O O O O O Si Si O O O O O O Si O Hf O Hf O O O O O O O O O Hf O Hf Hf O O O O O O Hf Hf O Hf Hf O O O O O O Hf Hf O Hf Hf Hf O O Hf O Hf O O Hf O Hf O O Hf Hf O Hf O O O O O O Hf O O O O Hf O Hf O O Ce O O Ce O Ce O O Ce O O O Sr O O O Sr Ce Ce O O O", "tags": "0110000100011010001011010101101001010110101110000001011100011110110101012221211111212112122112121111211222211121222122222222121122211122112211111111111111111111111111", "positions_angstrom": [[4.136, 7.156, 6.678], [9.783, -0.041, 10.552], [7.259, 2.611, 11.118], [8.192, 3.64, 8.996], [0.783, 10.255, 6.33], [3.46, 0.611, 9.362], [5.888, 6.121, 8.896], [2.722, 6.602, 11.142], [10.328, 5.417, 8.274], [1.398, 2.364, 6.823], [1.23, 7.497, 6.249], [7.236, 6.57, 15.276], [8.636, 9.357, 10.896], [1.045, 3.868, 6.399], [2.036, 3.74, 9.68], [9.166, 0.664, 9.195], [3.33, 0.616, 7.754], [4.938, 7.411, 9.293], [3.574, 3.926, 15.853], [4.761, 0.127, 7.215], [5.808, 3.326, 13.317], [1.289, 5.578, 15.568], [5.347, 4.935, 7.874], [4.827, 8.732, 13.362], [4.253, 4.158, 8.783], [9.8, 10.54, 15.881], [7.31, 9.97, 7.431], [1.417, 6.62, 10.199], [8.482, 7.766, 10.932], [4.71, 5.647, 6.558], [8.492, 3.526, 10.56], [0.608, 2.029, 8.204], [0.932, 1.259, 5.694], [1.641, 1.627, 10.799], [3.703, 7.352, 8.236], [3.46, 5.136, 11.229], [5.804, 9.42, 7.499], [4.532, 2.844, 10.99], [0.481, 4.431, 14.8], [8.168, 1.87, 7.049], [0.879, 2.621, 9.767], [9.794, 10.191, 6.926], [3.851, 1.659, 14.646], [9.821, 0.86, 11.818], [3.076, 9.899, 11.63], [0.265, 6.257, 5.805], [1.03, 7.616, 7.878], [5.348, 8.243, 6.431], [2.071, 10.156, 7.348], [5.714, 8.797, 9.003], [7.937, 3.423, 7.422], [10.075, 3.165, 10.525], [8.584, 0.428, 7.673], [5.842, 2.494, 11.92], [3.568, 3.875, 10.193], [8.921, 5.69, 12.808], [6.418, 3.913, 7.246], [10.377, 4.962, 6.712], [2.784, 7.264, 5.821], [4.085, 7.493, 10.676], [9.292, 7.153, 12.212], [8.421, 4.834, 11.514], [0.822, 9.859, 10.144], [0.256, 6.779, 9.043], [2.746, 2.573, 15.4], [6.88, 7.594, 11.098], [2.973, 2.084, 7.125], [9.345, 7.293, 9.617], [0.846, 8.879, 5.478], [10.245, 4.991, 13.44], [8.918, 4.305, 6.467], [2.246, 0.163, 10.49], [3.284, 0.986, 24.277], [9.904, 7.983, 22.813], [5.77, 2.734, 22.513], [9.012, 7.026, 18.016], [5.768, 6.233, 22.52], [7.856, 7.143, 19.746], [6.223, 3.041, 16.343], [9.712, 4.346, 20.773], [7.192, 8.201, 15.212], [4.776, 9.822, 18.74], [0.519, 9.732, 22.521], [1.995, 4.347, 20.054], [0.516, 6.234, 22.526], [1.958, 7.038, 16.751], [3.492, 6.039, 18.076], [1.991, 2.734, 23.905], [1.15, 10.293, 16.51], [8.532, 4.482, 24.282], [8.493, 2.739, 22.318], [7.869, 1.07, 17.441], [9.892, 1.107, 20.654], [3.246, 2.741, 22.321], [8.396, 6.148, 16.328], [9.904, 4.484, 22.81], [3.51, 2.902, 20.199], [6.495, 5.021, 18.385], [5.84, 1.826, 14.808], [0.333, 2.841, 20.06], [5.769, 9.733, 22.518], [1.995, 1.592, 19.947], [6.005, 7.803, 17.765], [3.244, 9.732, 22.324], [3.282, 4.483, 24.28], [8.49, 6.232, 22.325], [1.99, 6.232, 23.91], [4.7, 8.883, 16.814], [7.61, 0.928, 14.563], [9.213, 10.863, 18.88], [1.99, 9.732, 23.908], [7.867, 10.008, 15.995], [8.533, 0.986, 24.272], [8.531, 7.983, 24.283], [7.239, 9.732, 23.906], [2.101, 7.88, 20.172], [9.907, 0.984, 22.805], [6.091, 4.482, 24.331], [3.241, 6.232, 22.323], [7.241, 2.734, 23.902], [3.281, 7.982, 24.278], [4.657, 0.984, 22.807], [6.094, 0.985, 24.331], [0.841, 4.482, 24.337], [3.15, 6.135, 20.151], [7.239, 6.232, 23.908], [9.053, 4.99, 18.54], [4.944, 4.668, 17.235], [0.844, 0.984, 24.331], [0.841, 7.985, 24.341], [6.091, 7.984, 24.334], [1.995, 1.669, 16.516], [7.388, 2.827, 19.358], [4.609, 1.208, 20.594], [4.653, 4.483, 22.806], [8.493, 9.73, 22.323], [4.583, 4.651, 20.686], [4.439, 3.0, 18.422], [0.519, 2.735, 22.518], [4.654, 7.981, 22.807], [5.702, 10.518, 16.191], [6.316, 8.484, 19.581], [4.757, 7.701, 20.59], [0.446, 7.061, 18.006], [5.557, 9.385, 11.731], [0.581, 10.163, 18.497], [2.733, 9.119, 17.459], [2.595, 9.828, 19.818], [9.822, 3.594, 15.56], [8.382, 3.511, 17.236], [8.619, 9.016, 17.746], [1.126, 8.42, 15.54], [7.564, 4.852, 20.272], [1.593, 3.26, 14.361], [2.43, 6.971, 12.662], [9.99, 2.293, 18.363], [10.033, 1.527, 13.942], [5.731, 0.948, 12.419], [3.656, 7.645, 15.531], [7.309, 10.271, 19.696], [4.186, 5.414, 13.886], [5.965, 1.288, 18.711], [2.488, 8.925, 13.773], [7.694, 5.886, 13.845], [1.627, 10.611, 14.382], [5.831, 5.813, 15.654]]}, "run_times": ["melt and quench of 2 cells with the learned potential PET-MAD, 64 runs (166 atoms): 2,033 to 5,588 s each on 4 vCPUs (AMD EPYC, Intel Xeon).", "r²SCAN relaxation, 128 runs (166 atoms): 487 to 14,001 s each on 16 vCPUs (AMD EPYC, Intel Xeon).", "HSE06 single point, 4 runs (166 atoms): 531 to 1,068 s each on 16 vCPUs (AMD EPYC, Intel Xeon)."]}